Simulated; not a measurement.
{"formula": "LaScMgSn2", "space_group": "I-4m2", "property": "plasma frequency and Fermi velocity", "method": {"name": "r²SCAN", "program": "The DFT code and BoltzTraP2 26.3.1", "known_error": "In our tests on 28 metals, its plasma frequencies missed the measured ones by 13% in the median and were mostly too high, most of all in the magnets Fe and FeSn, at 1.7 and 2.6 times the measured."}, "notes": ["BoltzTraP2 interpolated the bands from 338 irreducible k-points. The sums over the Fermi surface are at 300 K, without spin–orbit coupling. The plasma frequency is Drude's, unscreened. All electrons are taken to have one mean free path λ, which isn't calculated. Correlations that make electrons heavier are left out."], "structure": {"cell": {"a": 4.594, "c": 12.86}, "sites": [["La", "2a", 0, 0, 0], ["Sc", "2c", 0, 0.5, 0.25], ["Mg", "2d", 0, 0.5, 0.75], ["Sn", "4e", 0, 0, 0.3874]], "relaxed_in": "r²SCAN", "starting_structure": "a calculated one from the Alexandria database"}, "values": {"plasma_frequency_eV": 2.69, "rms_fermi_velocity_1e5_m_per_s": 4.59, "resistivity_times_mean_free_path_1e-16_ohm_m2": 32.3, "lowest_plasma_frequency_eV": 2.26, "highest_plasma_frequency_eV": 3.39, "resistivity_times_mean_free_path_along_best_axis_1e-16_ohm_m2": 21.2, "resistivity_times_mean_free_path_along_worst_axis_1e-16_ohm_m2": 43.7}, "ground_state": {"method": "r²SCAN", "program": "dft", "energy_above_hull_meV_per_atom": 64, "magnetic_order": "none"}, "notes_on_the_results": {"notes": ["The plasma frequency is 2.26 eV in the ab plane and 3.39 along c, with a root mean square of 2.69. On their own k-mesh, these sums have 0.36 states per eV and atom at the Fermi level.", "The resistivity times λ is 43.7 × 10⁻¹⁶ Ω m² in the ab plane and 21.2 along c, with a harmonic mean of 32.3."]}, "run_times": {"this_property": ["r²SCAN single point with band energies, 2 runs (5 atoms, 400 k-points): 14 s (bands at 65 k-points) and 30 s (bands at 153 k-points) on 4 vCPUs (Intel Xeon).", "r²SCAN single point with band energies, 3 runs (5 atoms, 400 k-points): from 9 s (bands at 338 k-points) to 14 s (bands at 320 k-points) on 16 vCPUs (AMD EPYC), summing to 35 s.", "BoltzTraP2, band interpolation and Boltzmann transport, 3 runs (5 atoms): from 2 s (3 bands, 65 irreducible k-points) to 6 s (4 bands, 338 irreducible k-points) on 4 vCPUs (Intel Xeon), summing to 10 s.", "Together these used 13 vCPU-minutes."]}}